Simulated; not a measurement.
{"material": "amorphous SiO₂/largely crystalline HfO₂ with an oxide layer of 50% Sm and 50% Ti", "family": "dipole layers between amorphous silica and largely crystalline hafnia", "design": {"dopant": "Ti", "codopant": "Sm", "share": 50}, "added_cations_1e14_per_cm2": {"Sm": 3.63, "Ti": 3.63}, "method": "Learned potentials made this structure. NEP89 quenched the two films, and PET-MAD relaxed them, and then, with every mass set to 25 u, melted the middle of the stack at 5000 K, held it at 3200 K for 4.5 ps, cooled it to 1400 K in 9 ps and then to 100 K, and relaxed it. r²SCAN in our DFT code at 500 eV (PAW, Γ point, dipole correction) then relaxed it for up to 12 steps, towards 0.12 eV/Å. Atoms tagged 0 stayed where the potentials put them, and those tagged 2 moved as one body. The undoped stacks' and crystalline oxides' values were calculated beforehand in our DFT code, with the same PAW files. A threshold shift is the vacuum step of a blank, which is the same stack with a layer of HfO₂, less this stack's. The learned potential is poor for open 4f shells, so it melted Y in place of Sm, and only the DFT relaxation tells the two apart. There Sm is trivalent, with its 4f electrons held in the core, so their levels are left out of the gap.", "check_against_measurements": "This method missed its check: for six elements, differences between mean shifts were 0.32 V off, where 0.25 was allowed and predicting no change gives 0.44. That supports a large change's direction, and not its size. The other quantities are unchecked. No measured shift was compared for Sm. Measured with Ti alone, in other stacks: about +0.25 V for 1 nm of its oxide (Maeng et al., Applied Physics Letters 96, 082905, 2010).", "limits": "There is no silicon channel, gate metal or fixed charge, and the layer was put at the interface by hand. The potentials have no explicit long-range electrostatics. PET-MAD's energies favour large dipoles more than r²SCAN's do, so it probably exaggerates differences between layers. The slab's free faces can set its gap. The melt's height is fixed by an assumed volume for each oxide, which the added thickness mostly repeats.", "note": "This is one small glass. Its step scatters from glass to glass by 0.6 to 1.2 V, depending on the layer, so only the mean of many is a prediction. A state's shares are as our DFT code divides it among the atoms, and another division would give other shares.", "caution": "Some of these results are doubtful; see the notes after them.", "zero_of_the_shifts": "The blank only adds HfO₂ to HfO₂, which should shift nothing, yet its vacuum step lies 0.26 ± 0.05 V from that of the stack with no layer, for an unknown cause. So the zero of these shifts is unsure by about that much, and those from the blank were mostly more negative than the measured ones. This layer's mean shift is negative from the blank and positive from the stack with no layer, so the calculation doesn't show which way it moves a threshold.", "threshold_shift_of_all_cells_V": {"mean": -0.202, "standard_error": 0.065, "cells": 126, "mean_from_the_stack_with_no_layer": 0.062}, "r2SCAN": {"vacuum_step_hafnia_less_silica_eV": -1.479, "slab_gap_eV": 3.44, "highest_filled_state_shares": {"O": 0.96, "Si": 0.0, "Hf": 0.04, "Sm": 0.0, "Ti": 0.0}, "lowest_empty_state_shares": {"O": 0.23, "Si": 0.01, "Hf": 0.03, "Sm": 0.02, "Ti": 0.71}, "threshold_shift_V": 0.109, "largest_force_left_eV_per_angstrom": 0.051, "dopants": {"Sm": {"effective_coordination_number": 5.42, "oxygen_bond_angstrom": 2.344, "share_of_its_oxygens_on_Si": 0.26, "share_of_its_oxygens_on_Hf": 0.63}, "Ti": {"effective_coordination_number": 4.07, "oxygen_bond_angstrom": 1.838, "share_of_its_oxygens_on_Si": 0.25, "share_of_its_oxygens_on_Hf": 0.62}}, "Si_O_Si_bridges": 44, "oxygens_on_one_Si": 8, "O_O_bonds": 0}, "structure_from_the_learned_potentials": {"cell_angstrom": [10.5, 10.5, 29.0], "elements": "O O Si O O O O Si Si O O Si O O O Si O O Si Si Si O O Si O O O Si O O Si Si O O O O O Si Si O O O Si Si O O Si O O Si O O O O O O O O O Si O Si Si O O O O Si Si O O Si Hf O O O Hf Hf O O O Hf O Hf O Hf Hf O O Hf Hf O O O O Hf O O O O Hf Hf O Hf Hf O O O O O O O O O Hf Hf Hf Hf O O O O O Hf O O Hf O O O O Hf O O O Hf Hf O O O Hf O O O O Sm Ti O Ti O O Ti O Sm Ti O Sm O O O O Sm O O O O", "tags": "1000101110101100011011011111001100111011010100010001010111100101000010001122121211112122222221222112121221121122111212221221111111121222112212211111111111111111111111", "positions_angstrom": [[10.318, 2.292, 11.631], [0.514, 7.755, 7.965], [7.578, 5.099, 6.004], [5.448, 2.96, 7.358], [0.69, 0.013, 12.655], [6.96, 9.418, 5.787], [9.672, 6.597, 9.578], [9.434, 3.174, 12.677], [3.051, 0.304, 9.537], [1.35, 4.02, 5.419], [1.638, 4.683, 11.997], [0.034, 3.964, 6.404], [1.849, 0.927, 10.459], [4.218, 10.163, 10.454], [3.249, 5.728, 5.65], [6.077, 6.374, 8.258], [7.47, 6.648, 5.43], [8.654, 4.544, 12.41], [1.166, 1.353, 11.844], [3.808, 7.034, 6.414], [5.023, 4.978, 10.566], [5.965, 0.505, 12.39], [5.039, 7.69, 5.585], [7.506, 0.847, 12.09], [6.379, 6.144, 13.263], [7.682, 0.955, 10.492], [3.863, 5.825, 11.245], [6.75, 7.634, 12.568], [6.71, 7.757, 7.691], [0.316, 5.029, 7.595], [8.007, 0.139, 9.138], [4.79, 9.91, 11.969], [4.504, 6.445, 7.788], [2.979, 3.756, 7.491], [0.883, 3.581, 17.215], [8.296, 9.056, 9.428], [4.754, 9.726, 15.801], [4.164, 3.02, 8.315], [1.718, 3.742, 13.308], [8.501, 10.234, 12.702], [4.05, 3.232, 5.167], [1.761, 5.931, 9.63], [5.555, 2.891, 5.752], [9.001, 7.873, 10.351], [9.461, 0.794, 8.598], [3.743, 1.508, 8.723], [9.966, 0.881, 7.068], [3.586, 9.94, 12.986], [0.534, 10.145, 6.756], [2.902, 4.169, 5.9], [2.411, 9.718, 8.495], [6.045, 6.01, 9.821], [6.595, 4.036, 5.24], [5.829, 4.035, 11.597], [0.008, 2.388, 6.792], [7.128, 8.274, 14.02], [7.895, 7.389, 11.46], [5.54, 8.448, 11.897], [1.882, 7.313, 11.962], [0.559, 6.25, 8.606], [9.084, 4.483, 5.838], [9.909, 9.456, 12.679], [1.488, 8.949, 7.409], [4.386, 3.888, 9.605], [8.576, 0.774, 6.258], [6.12, 1.372, 5.576], [6.996, 5.216, 7.539], [7.029, 0.372, 6.513], [2.244, 5.982, 11.21], [2.605, 8.134, 6.524], [6.599, 0.377, 8.137], [6.583, 7.89, 6.066], [0.77, 1.376, 17.5], [3.18, 9.186, 20.149], [6.566, 5.553, 23.825], [1.647, 0.305, 22.019], [4.675, 4.126, 19.697], [2.758, 9.052, 22.301], [6.436, 3.745, 18.43], [9.424, 3.803, 21.82], [6.636, 1.666, 16.593], [1.697, 3.784, 19.224], [8.101, 2.022, 20.147], [9.092, 3.754, 19.386], [4.124, 2.055, 23.789], [10.069, 4.675, 15.975], [0.172, 0.301, 23.406], [4.177, 0.306, 21.825], [9.373, 2.054, 23.78], [2.761, 2.054, 22.31], [8.008, 5.552, 22.297], [9.371, 5.557, 23.776], [6.568, 9.048, 23.826], [5.194, 2.087, 19.945], [1.315, 2.053, 23.833], [5.423, 0.299, 23.41], [4.175, 3.802, 21.826], [8.842, 8.892, 20.243], [7.593, 10.338, 18.546], [6.894, 3.8, 22.018], [3.309, 7.257, 19.58], [5.422, 7.3, 23.403], [0.786, 6.21, 16.085], [5.422, 3.801, 23.411], [8.01, 2.052, 22.303], [8.228, 5.538, 20.103], [8.643, 4.586, 17.51], [1.645, 3.803, 22.02], [3.434, 4.128, 18.102], [2.837, 5.314, 20.224], [9.422, 7.301, 21.814], [6.894, 0.301, 22.016], [0.156, 5.025, 19.577], [3.614, 7.393, 17.632], [6.63, 1.632, 18.703], [0.17, 3.802, 23.409], [6.463, 9.887, 16.739], [2.758, 5.554, 22.303], [1.314, 5.555, 23.827], [9.426, 0.306, 21.818], [3.424, 7.336, 14.983], [4.172, 7.3, 21.819], [6.567, 2.049, 23.829], [3.733, 0.576, 19.56], [9.003, 1.875, 17.736], [8.6, 3.17, 15.346], [9.25, 0.183, 19.585], [5.221, 0.09, 18.332], [2.776, 2.343, 20.216], [10.252, 8.586, 13.982], [9.146, 7.33, 18.005], [0.169, 7.302, 23.401], [2.587, 0.931, 17.979], [1.641, 7.303, 22.009], [4.124, 9.05, 23.776], [8.008, 9.051, 22.295], [6.892, 3.709, 16.282], [5.988, 5.534, 16.317], [6.892, 7.302, 22.008], [1.316, 9.049, 23.826], [9.99, 7.094, 19.736], [9.374, 9.053, 23.771], [4.123, 5.555, 23.781], [5.22, 6.059, 19.486], [1.341, 7.424, 19.244], [10.15, 8.443, 16.284], [6.944, 6.823, 15.19], [6.123, 3.657, 14.447], [3.409, 8.623, 16.25], [8.549, 6.079, 15.33], [10.075, 8.685, 11.264], [6.868, 4.321, 12.983], [1.725, 9.172, 15.912], [2.081, 8.6, 13.578], [8.802, 1.372, 15.974], [6.78, 7.917, 16.741], [2.965, 5.501, 16.195], [0.088, 3.629, 13.845], [0.004, 10.118, 18.163], [0.225, 2.302, 19.428], [2.119, 2.248, 12.798], [7.073, 6.283, 18.297], [8.308, 10.1, 15.864], [2.529, 4.252, 14.563], [0.046, 1.17, 15.657], [8.027, 2.23, 12.854]]}, "structure_after_r2SCAN": {"cell_angstrom": [10.5, 10.5, 29.0], "elements": "O O Si O O O O Si Si O O Si O O O Si O O Si Si Si O O Si O O O Si O O Si Si O O O O O Si Si O O O Si Si O O Si O O Si O O O O O O O O O Si O Si Si O O O O Si Si O O Si Hf O O O Hf Hf O O O Hf O Hf O Hf Hf O O Hf Hf O O O O Hf O O O O Hf Hf O Hf Hf O O O O O O O O O Hf Hf Hf Hf O O O O O Hf O O Hf O O O O Hf O O O Hf Hf O O O Hf O O O O Sm Ti O Ti O O Ti O Sm Ti O Sm O O O O Sm O O O O", "tags": "1000101110101100011011011111001100111011010100010001010111100101000010001122121211112122222221222112121221121122111212221221111111121222112212211111111111111111111111", "positions_angstrom": [[10.38, 2.292, 11.618], [0.514, 7.755, 7.965], [7.578, 5.099, 6.004], [5.448, 2.96, 7.358], [0.736, 0.021, 12.644], [6.96, 9.418, 5.787], [9.694, 6.588, 9.586], [9.512, 3.18, 12.667], [3.082, 0.288, 9.528], [1.35, 4.02, 5.419], [1.688, 4.616, 11.878], [0.034, 3.964, 6.404], [1.884, 0.904, 10.448], [4.27, 10.142, 10.418], [3.249, 5.728, 5.65], [6.077, 6.374, 8.258], [7.47, 6.648, 5.43], [8.728, 4.55, 12.407], [1.222, 1.346, 11.832], [3.808, 7.034, 6.414], [5.064, 4.966, 10.562], [6.029, 0.525, 12.355], [5.039, 7.69, 5.585], [7.574, 0.859, 12.075], [6.444, 6.158, 13.256], [7.727, 0.975, 10.477], [3.903, 5.82, 11.237], [6.803, 7.645, 12.56], [6.71, 7.757, 7.691], [0.316, 5.029, 7.595], [8.014, 0.138, 9.13], [4.853, 9.938, 11.937], [4.504, 6.445, 7.788], [2.979, 3.756, 7.491], [1.119, 3.627, 17.182], [8.31, 9.056, 9.424], [4.955, 9.803, 15.816], [4.164, 3.02, 8.315], [1.807, 3.737, 13.227], [8.56, 10.234, 12.673], [4.05, 3.232, 5.167], [1.805, 5.935, 9.574], [5.555, 2.891, 5.752], [9.034, 7.882, 10.342], [9.461, 0.794, 8.598], [3.743, 1.508, 8.723], [9.966, 0.881, 7.068], [3.65, 10.015, 12.95], [0.534, 10.145, 6.756], [2.902, 4.169, 5.9], [2.411, 9.718, 8.495], [6.072, 6.01, 9.819], [6.595, 4.036, 5.24], [5.886, 4.036, 11.593], [0.008, 2.388, 6.792], [7.233, 8.288, 13.993], [7.933, 7.388, 11.445], [5.584, 8.462, 11.913], [1.879, 7.255, 11.922], [0.559, 6.25, 8.606], [9.084, 4.483, 5.838], [9.971, 9.457, 12.658], [1.488, 8.949, 7.409], [4.414, 3.884, 9.604], [8.576, 0.774, 6.258], [6.12, 1.372, 5.576], [6.996, 5.216, 7.539], [7.029, 0.372, 6.513], [2.282, 5.952, 11.149], [2.605, 8.134, 6.524], [6.599, 0.377, 8.137], [6.583, 7.89, 6.066], [1.0, 1.429, 17.489], [3.42, 9.236, 20.178], [6.83, 5.608, 23.857], [1.91, 0.36, 22.051], [4.89, 4.144, 19.747], [3.022, 9.107, 22.333], [6.639, 3.799, 18.438], [9.687, 3.858, 21.852], [6.834, 1.729, 16.615], [1.941, 3.818, 19.225], [8.351, 2.07, 20.156], [9.334, 3.802, 19.387], [4.387, 2.11, 23.821], [10.273, 4.693, 15.954], [0.435, 0.357, 23.438], [4.44, 0.361, 21.857], [9.636, 2.11, 23.812], [3.024, 2.11, 22.342], [8.271, 5.607, 22.329], [9.634, 5.613, 23.808], [6.831, 9.103, 23.858], [5.447, 2.117, 19.994], [1.578, 2.108, 23.865], [5.686, 0.354, 23.442], [4.438, 3.857, 21.858], [9.072, 8.942, 20.26], [7.836, 10.403, 18.534], [7.157, 3.856, 22.05], [3.532, 7.304, 19.61], [5.685, 7.355, 23.435], [0.958, 6.237, 16.023], [5.685, 3.856, 23.443], [8.273, 2.107, 22.335], [8.493, 5.568, 20.143], [8.872, 4.609, 17.515], [1.908, 3.858, 22.052], [3.678, 4.142, 18.123], [3.054, 5.342, 20.244], [9.685, 7.357, 21.846], [7.158, 0.356, 22.048], [0.403, 5.055, 19.559], [3.895, 7.46, 17.677], [6.859, 1.689, 18.726], [0.433, 3.858, 23.441], [6.658, 9.964, 16.748], [3.021, 5.61, 22.335], [1.577, 5.61, 23.859], [9.689, 0.362, 21.85], [3.703, 7.387, 14.996], [4.436, 7.355, 21.851], [6.83, 2.104, 23.861], [3.972, 0.626, 19.593], [9.241, 1.932, 17.713], [8.775, 3.206, 15.326], [9.482, 0.23, 19.607], [5.45, 0.137, 18.367], [3.047, 2.422, 20.249], [10.322, 8.597, 13.964], [9.37, 7.348, 18.06], [0.432, 7.357, 23.433], [2.81, 1.015, 18.03], [1.904, 7.358, 22.041], [4.388, 9.106, 23.808], [8.271, 9.107, 22.327], [7.077, 3.756, 16.275], [6.108, 5.576, 16.304], [7.155, 7.357, 22.04], [1.579, 9.105, 23.858], [10.222, 7.11, 19.773], [9.637, 9.108, 23.803], [4.386, 5.61, 23.813], [5.415, 6.077, 19.589], [1.569, 7.452, 19.268], [10.308, 8.505, 16.315], [7.09, 6.863, 15.189], [6.265, 3.676, 14.468], [3.644, 8.662, 16.273], [8.652, 6.033, 15.323], [10.118, 8.692, 11.239], [6.943, 4.347, 12.969], [1.954, 9.189, 15.954], [2.202, 8.557, 13.586], [9.012, 1.426, 15.957], [7.02, 7.99, 16.703], [3.23, 5.465, 16.16], [0.197, 3.65, 13.807], [0.235, 10.189, 18.186], [0.475, 2.344, 19.413], [2.198, 2.227, 12.772], [7.25, 6.339, 18.318], [8.466, 10.183, 15.827], [2.665, 4.298, 14.424], [0.255, 1.189, 15.646], [8.106, 2.236, 12.84]]}, "notes_on_the_results": {"known_limit": "Where our DFT code holds a lanthanide's 4f shell in the core, it uses pslibrary's PAW files with an added f projector. That projector was set by agreement with VASP, so a repeat in VASP isn't wholly independent. "}, "run_times": ["melt and quench of 2 cells with the learned potential PET-MAD, 64 runs (166 atoms): 2,433 to 7,972 s each on 4 vCPUs (AMD EPYC, Intel Xeon).", "r²SCAN relaxation in our DFT code, 128 runs (166 atoms): 126 to 1,040 s each on 16 vCPUs (AMD EPYC, Intel Xeon).", "HSE06 single point in our DFT code, 4 runs (166 atoms): 474 to 921 s each on 16 vCPUs (AMD EPYC)."]}